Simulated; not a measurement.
{"formula": "Sc4Ge2N", "space_group": "I4/mmm", "property": "Bader charges", "method": {"name": "r²SCAN, with Bader's analysis of the density", "program": "our DFT code", "known_error": "In our tests on over 100 crystals, our DFT code's and VASP's mean charges of an element differed by 0.01 e in the median, and by about 0.3 e at most, in perchlorates, where our DFT code's match a calculation with all the electrons."}, "notes": ["A Bader charge is not an oxidation state: in a salt it's usually smaller, and in an alloy it also counts how the atoms share the space.", "Our own script averages the atoms' charges, and gives any maximum of the density on a bond between two like atoms of a non-metal or metalloid to those atoms.", "Electrons between the atoms, as in an electride, count as an atom's unless the density has a maximum there."], "caution": "The crystal's structure or ground state is in some doubt; see the notes after the results.", "structure": {"cell": {"a": 4.236, "c": 14.256}, "sites": [["Sc", "4c", 0, 0.5, 0], ["Sc", "4e", 0, 0, 0.1645], ["Ge", "4e", 0, 0, 0.3595], ["N", "2a", 0, 0, 0]], "relaxed_in": "r²SCAN", "starting_structure": "a calculated one from the Alexandria database"}, "values": {"mean_charges_e": {"Sc": 1.57, "Ge": -2.16, "N": -1.97}, "mean_basin_volumes_Å3": {"Sc": 11.5, "Ge": 34.3, "N": 13.4}}, "ground_state": {"method": "r²SCAN", "program": "our DFT code", "energy_above_hull_meV_per_atom": 61, "magnetic_order": "ferromagnetic", "kind_of_order_is_decided_in_this_method": false}, "notes_on_the_results": {"notes": ["The remaining notes are on the crystal's structure and ground state.", "The magnetic order is undecided, since the lowest states are too close to rank with confidence. DFT often gives a metal weak moments that the real one lacks, so this one's may not be real."]}, "run_times": {"this_property": ["Our DFT code, r²SCAN single point with Bader charges (7 atoms, 800 k-points, spin-polarised): 50 s on 4 vCPUs (AMD EPYC)."]}}